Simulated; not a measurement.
{"property": "adsorption energy beyond DFT", "adsorbate": "HfCl4", "adsorbate_name": "hafnium tetrachloride", "adsorbate_formula": "Cl4Hf", "surface": "bare rutile SnO₂(110)", "series": ["Adsorption of compounds of Hf on bare rutile SnO₂(110), changing the ligands", "Adsorption of the compounds MCl4 on bare rutile SnO₂(110), changing the central atom M", "Adsorption of HfCl4 on bare oxides, changing the oxide", "Adsorption of HfCl4 on the bare (110) faces of rutile oxides, changing the metal", "Adsorption of HfCl4 on rutile SnO₂(110), changing how the surface is ended"], "definition": "The energy of the slab with one adsorbate, less those of the relaxed clean slab and the free adsorbate, so that a negative one means binding. It has no zero-point, thermal or spin–orbit term.", "slab": "The slab was cut from the bulk crystal, with 4 trilayers, of which the lowest 2 are held. Its back is bare and relaxed. Its cell has 96 O and 48 Sn, and one adsorbate on one side, which is 0.78 per nm².", "structures": "A value beyond DFT is from single points on r²SCAN+rVV10's lattice and structures, and not at its own minimum. The structure with the adsorbate is the lowest found in which it stays whole, from poses that learned potentials proposed. Its Hf is bonded to 2 O of the surface; 2 of its Cl are each bonded to 1 Sn of the surface.", "methods": {"RPA": "Exact exchange and the RPA's correlation on PBEsol's orbitals, with PAW, cutoffs of 570 eV for the orbitals and 200 eV for the response, and the DFT code's own corrections for that cutoff and for the mesh. It takes the whole slab, without spin, in a cell 28 Å high, with the Γ point, and the free adsorbate in a box. rSE adds renormalised single excitations.", "the functionals": "Plane-wave PAW DFT, with a dipole correction and Gaussian smearing of 0.01 eV, extrapolated to none. r²SCAN+rVV10 relaxed the slabs at a cutoff of 570 eV with the Γ point. rev-vdW-DF2, RPBE-D3, HSE06-D3 and ωB97M-V are self-consistent single points on those structures, at 510 eV (570 for ωB97M-V). D3 is the dftd3 library's, with zero damping for RPBE and Becke–Johnson damping for HSE06. The free adsorbate is in a box, at Γ. The DFT code's cutoffs are the middle of a smooth edge, and its single points have its search for lower electronic states. The slab's runs have no spin, and that with the adsorbate was tested for a magnetic state."}, "known_errors": {"beyond DFT": "This sort of face and adsorbate is unchecked against measurements. Against 25 measured energies of small molecules on bare MgO, TiO₂ and ZnO, RPA+rSE erred by 0.15 eV (24%) on average, nearly all by binding too strongly, which met our marks; RPA erred by 0.09 eV (15%) on average, which met our marks; r²SCAN+rVV10 erred by 0.12 eV (20%) in the same cases. rSE can overshoot in bonds to a metal with an empty d shell, as it did by 0.23 eV (29%) against 13 measurements on TiO₂. In 76 adsorptions on covalent faces, mostly weak ones (with a median of 0.4 eV), correcting a cluster to CCSD(T) moved RPA+rSE by 0.03 eV (6%) on average, and the RPA alone lay 0.09 eV (17%) from the result. In tests of convergence alone, a finer mesh or a higher response cutoff moved the RPA by 0.01 eV (1%) on average.", "the functionals": "Against 25 measured energies of small molecules on bare MgO, TiO₂ and ZnO, r²SCAN+rVV10 passed our check. It missed them by 0.12 eV on average (20% of their mean), always binding too strongly, and changes between like cases by 0.08 eV (23%). The other methods' errors in the energies were 9% in rev-vdW-DF2, 17% in RPBE-D3, 24% in HSE06-D3 and 19% in ωB97M-V. None of those adsorbates had Cl or Hf, so this case counts as unchecked. In 76 adsorptions of molecules on silicon and, less often, its oxide and nitride, mostly weak ones, the mean differences from our values corrected to CCSD(T) were 8% (0.05 eV) for r²SCAN+rVV10, 10% for rev-vdW-DF2, 12% for ωB97M-V, 15% for RPBE-D3 and 17% for HSE06-D3. In 70 random cases, two searches that were at least as thorough as this one differed by over 0.05 eV in five (by up to 1.2 eV, or about 50%), and in a sixth only one of them found a minimum with the molecule whole. So a lower structure is missed in a few per cent or more. In 25 cases, 1.3 to 2 times the area moved the energy by 0.02 eV on average (1%), and 0.19 at most. In 27 cases on nine crystalline faces, a slab half as thick again moved it by 0.01 eV on average (1%) and 0.08 at most, but on rutile TiO₂(110) the thickness moved it by up to 0.3 eV (12%)."}, "notes": ["Binding on this face changes with the number of layers. On the bare slab, split water is bound about 0.1 eV (6%) more weakly than with five or six.", "In r²SCAN+rVV10 the search also met a lower product of a reaction, so the whole adsorbate is at best metastable."], "doubts": ["Some of these results are doubtful; see the notes after them."], "adsorption_energy_eV": {"RPA+rSE": -3.02, "RPA": -2.94, "r²SCAN+rVV10": -3.27, "rev-vdW-DF2": -2.65, "RPBE-D3": -2.39, "HSE06-D3": -3.46, "ωB97M-V": -3.54}, "agreement": "All the methods agree on the sign.", "parts_of_RPA+rSE_eV": {"without_correlation": -1.87, "RPA_correlation": -1.07, "single_excitations": -0.08}, "structure": {"about": "In Å, from the slab's nearest atom, with z along the outward normal.", "cell_ang": [[11.709, 0.0, 0.0], [4.018, 10.997, 0.0], [0.0, 0.0, 34.0]], "adsorbate": ["Hf -0.80 -1.35 1.37", "Cl -0.91 -4.06 1.11", "Cl -0.38 -1.95 3.60", "Cl 1.78 -2.18 1.11", "Cl -2.09 0.49 2.17"], "nearest_atoms_of_the_slab": ["O 0.00 0.00 0.00", "O -2.34 -1.64 0.00", "Sn 1.96 -2.49 -1.33", "Sn -0.68 -4.33 -1.33", "Sn -1.29 -0.65 -1.51", "O -0.11 -2.34 -1.45", "O 2.58 -0.51 -1.38", "O -2.75 -4.24 -1.38", "O 4.03 -2.59 -1.21", "O -1.30 -6.31 -1.21", "O 1.36 -4.45 -1.30", "O -2.46 1.03 -1.31", "O 3.88 -5.25 0.07", "O 1.26 -7.09 0.07"]}, "notes_on_the_results": {"doubts": ["It counts as whole, but has 2 Hf–Cl bonds stretched by over 18%, and so has gone part of the way to a reaction."]}, "run_times": ["the RPA on PBEsol's orbitals, in the DFT code, 2 runs (144 to 149 atoms): 92 to 110 s each on one H200.", "the RPA on PBEsol's orbitals, for the free adsorbate, in the DFT code (5 atoms): 23 s on one H100."]}